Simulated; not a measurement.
{"formula": "MnAlO4", "space_group": "I4_1md", "property": "magnetocrystalline anisotropy and orbital moments", "method": {"name": "r²SCAN with spin–orbit coupling, by second variation with a local stand-in for r²SCAN's exchange–correlation kernel in the spins' response", "program": "dft", "known_error": "On 20 ferromagnetic metals in our tests, given their measured structures and orders, it had the measured easy direction for 15 and the anisotropy constant within a factor of two for 10, but another order can reverse its sign."}, "notes": ["The finest k-mesh has 2,744 points, with 71 empty bands and a smearing of 0.1 eV.", "An element's sites are numbered as they come in the structure.", "The remaining notes are on the crystal's structure and ground state.", "r²SCAN+U can choose the wrong magnetic order, or give one to a crystal that really has none."], "caution": "The crystal's structure or ground state is in some doubt; see the notes after the results.", "structure": {"cell": {"a": 6.2, "c": 5.708}, "sites": [["Mn", "4a", 0, 0, 0], ["Al", "4a", 0, 0, 0.4919], ["O", "8b", 0, 0.302, 0.4935], ["O", "8b", 0, 0.3046, 0.9942]], "relaxed_in": "r²SCAN+U (U = 1.7 eV on Mn)", "starting_structure": "a calculated one from the Alexandria database"}, "values": {"anisotropy_constant_MJ_per_m3": null}, "ground_state": {"method": "r²SCAN+U", "program": "dft", "energy_above_hull_meV_per_atom": 125, "magnetic_order": "ferromagnetic"}, "notes_on_the_results": {"notes": ["None of the figures below is given as a value, since it is an oxide or a halide that comes out as a metal, which is often false and then spoils the anisotropy.", "Spin–orbit coupling is added to the collinear state by second variation. In r²SCAN the spin moments within atomic spheres are Mn 2.30, O1 −0.20, O2 −0.11 μB. This calculation leaves out the U, so its moments and gap differ from the ground state's. The net spin moment gives μ₀M = 0.43 T.", "The spins come out lying in the plane at right angles to c. Along c they cost 0.0152 meV per magnetic atom more, so K = −0.044 MJ/m³, to within about 0.012 from the k-points and their smearing.", "Orbital moments within atomic spheres, in second variation, with the spins along c and then along a, and positive where parallel to the atom's spin: Mn −0.015 and −0.016; O1 0.002 and 0.000 μB.", "The remaining notes are on the crystal's structure and ground state.", "The crystal comes out as a metal with its U, which suits insulators: a U favours moments, and an order of charges or orbitals that would open a gap can be missed."]}, "run_times": {"this_property": ["r²SCAN single point with force-theorem magnetic anisotropy (12 atoms, 7×7×7 k-mesh, spin-polarised): 69 s on 4 vCPUs (AMD EPYC).", "r²SCAN single point with force-theorem magnetic anisotropy (12 atoms, 7×7×7 k-mesh, 14×14×14 k-mesh for the non-self-consistent bands, spin-polarised): 68 s on 16 vCPUs (AMD EPYC).", "pymatgen, Ewald sums of magnetic dipoles: 1 s on 4 vCPUs (AMD EPYC).", "Together these used 23 vCPU-minutes."]}}